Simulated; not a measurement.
{"formula": "BiMg2O2(AsO4)", "space_group": "Cmcm", "property": "quasiparticle band gap", "method": {"name": "G₀W₀ from r²SCAN, without phonons or spin–orbit coupling, but for the values that name the coupling", "program": "dft", "known_error": "In our tests on nine simple compounds of Tl, Pb or Bi, G₀W₀ from r²SCAN was 0.3 eV too wide on average with spin–orbit coupling."}, "notes": ["For the gap with spin–orbit coupling, each band edge is moved as the coupling moves it in r²SCAN.", "Excitons absorb light below this gap: by some tens of meV in a covalent semiconductor, by up to several tenths of an eV in an oxide, and by 1 to 4 eV where molecular ions or separate groups, such as NO₂⁻ or VO₄³⁻, hold them.", "The DFT code gives the quasiparticle levels, and our own scripts extrapolate them in plane waves and k-points and interpolate them onto a denser mesh of k-points.", "Coordinates of k are in the reciprocal axes of the conventional cell."], "caution": "Some of these results are doubtful; see the notes after them.", "structure": {"cell": {"a": 7.895, "b": 12.276, "c": 5.4}, "sites": [["Bi", "4c", 0, 0.093, 0.25], ["Mg", "8g", 0.1951, 0.4081, 0.25], ["As", "4c", 0, 0.6982, 0.25], ["O", "8e", 0.1696, 0, 0], ["O", "8f", 0, 0.3825, 0.0051], ["O", "8g", 0.1759, 0.7729, 0.25]], "relaxed_in": "r²SCAN", "starting_structure": "a calculated one from the Materials Project"}, "values": {"band_gap_eV": 5.81, "gap_type": "direct, or nearly so", "valence_top_at": "near k = (0.5, 0, 0)", "conduction_bottom_at": "near k = (0.5, 0, 0)", "least_direct_gap_eV": 5.81, "numerical_error_eV": 0.1, "quasiparticle_weight_at_valence_top": 0.79, "quasiparticle_weight_at_conduction_bottom": 0.84, "gap_between_the_same_states_in_r²SCAN_eV": 4.08, "gap_between_the_same_states_with_bare_exchange_eV": 11.5, "band_gap_with_spin_orbit_eV": 5.41, "least_direct_gap_with_spin_orbit_eV": 5.41}, "ground_state": {"method": "r²SCAN", "program": "dft", "energy_above_hull_meV_per_atom": 12, "band_gap_eV": 4.08, "band_gap_with_spin_orbit_eV": 3.68, "magnetic_order": "none"}, "notes_on_the_results": {"notes": ["Other k-points, in another valley or along a flat band, lie so near an edge in energy that whether the gap is direct is too close to tell. Taken at face value, the valence band is 0.04 eV lower at the zone-boundary point k = (0.5, 0.5, 0) than at a point near k = (0.5, 0, 0).", "On 27 k-points, with the screening and the empty bands cut off at 100 eV, G₀W₀'s gap is an unconverged 5.40 eV. Extrapolating the mesh, from 12 and 27 points, changes that by 0.00 eV. Extrapolating the basis, by runs with harder PAW files and cutoffs of up to 260 eV on a coarser mesh, and by a remainder that is fitted to higher cutoffs in small cells, changes it by +0.40 eV. An edge lies between the mesh's points, where the correction is interpolated. The numerical error is about ±0.10 eV, mostly from the basis."]}, "run_times": {"this_property": ["G₀W₀@r²SCAN quasiparticle energies with their ground state, 4 runs (20 atoms): from 13 s (2 k-points, 680 bands, 100 eV screening cutoff) to 40 s (2 k-points, 1,353 bands, 165 eV screening cutoff) on 4 vCPUs (Intel Xeon), summing to 1.9 min.", "G₀W₀@r²SCAN quasiparticle energies with their ground state, 2 runs (20 atoms): 20 s (3×3×3 k-mesh, 680 bands, 100 eV screening cutoff) and 38 s (2 k-points, 2,585 bands, 260 eV screening cutoff) on 16 vCPUs (AMD EPYC).", "r²SCAN single point with band energies, 2 runs (20 atoms, 48 k-points): 12 s (bands at 4 k-points) and 16 s (bands at 9 k-points) on 4 vCPUs (AMD EPYC).", "r²SCAN+SOC single point with band energies (20 atoms, 48 k-points, with a search for the band edges over many further k-points): 23 s on 16 vCPUs (AMD EPYC).", "Together these used 31 vCPU-minutes."]}}